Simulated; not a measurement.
{"formula": "GdDyS2Cl2", "space_group": "Pmm2", "property": "relaxed structure and formation energy", "method": {"name": "r²SCAN+rVV10", "program": "our DFT code", "known_error": "On layered crystals in our tests, it missed measured formation enthalpies by 0.08 eV per atom and volumes by 1.9% on average. Its competing phases and elements may have used any of our builds. Put on one zero, their energies agreed within 0.13 meV per atom in nine of ten, but about one magnetic run in fifty ended in another state."}, "notes": ["The hull is built from a list of measured and predicted phases of these elements, in the same method. Most of those were relaxed by a learned potential and then loosely by DFT, which in a few left the potential's cell as it was.", "A label such as S1 counts that element's sites, in the structure's order.", "Our list of phases has no other structure of this formula, so none was compared.", "Dy is calculated as trivalent, with its 4f electrons held in the core, so their moment and levels are left out. Its PAW file is pslibrary's, regenerated with an added f projector that was set by agreement with VASP.", "Holding 4f in the core leaves false steps in formation energy from one lanthanide to the next. The energy above the hull mostly cancels these steps. A frozen 4f shell overstates the lanthanides' contraction. In our r²SCAN tests against measured cells, insulators' volumes were typically 2% too large with Pr or Nd and 1 to 2% too small with Dy to Tm, against 0.5% too large with Y, La or Lu.", "Its gap is called direct or indirect in the zone of the magnetic cell, which is twice as large as the crystal's primitive cell and folds its bands.", "The gap in r²SCAN+rVV10 is usually too narrow, but the 4f levels that are left out, above all Pr's and Tb's, can really lie inside a wide gap, and make the real one narrower still.", "r²SCAN+rVV10 can choose the wrong magnetic order, or give one to a crystal that really has none."], "caution": "Some of these results are doubtful; see the notes after them.", "values": {"formation_energy_eV_per_atom": -2.518, "energy_above_hull_meV_per_atom": 32, "band_gap_eV": 3.05, "gap_is_direct": false, "least_direct_gap_eV": 3.13, "density_g_per_cm3": 4.72, "volume_Å3_per_atom": 26.66, "magnetic_order_without_the_4f_moments_of_Dy": "antiferromagnetic", "kind_of_order_is_decided_in_this_method": true, "net_moment_without_the_4f_moments_of_Dy_μB_per_formula_unit": 0.0, "dimensions_of_bonding": 2, "is_polar": true, "nearest_neighbours_Å": {"Dy–Cl": 2.66, "Gd–Cl": 2.69, "Dy–S": 2.72, "Gd–S": 2.72}, "neighbours": {"Gd": "2 Cl at 2.69 Å and 4 S (2 at 2.72 and 2 at 2.77 Å) [GdCl₂S₄ octahedron, angles 83 to 97°]", "Dy": "2 Cl at 2.66 Å and 4 S (2 at 2.72 and 2 at 2.74 Å) [DyCl₂S₄ octahedron, angles 83 to 98°]", "S1": "2 Gd at 2.72 Å and 2 Dy at 2.74 Å", "S2": "2 Dy at 2.72 Å and 2 Gd at 2.77 Å", "Cl1": "2 Dy at 2.66 Å (98° apart)", "Cl2": "2 Gd at 2.69 Å (97° apart)"}, "lowest_mixture_of_other_formulas": [{"formula": "Gd3S2Cl5", "space_group": "Pnma", "share_of_atoms": 0.556, "formation_energy_eV_per_atom": -2.598, "structure_is_by_analogy": true}, {"formula": "Dy2S3", "space_group": "Pnma", "share_of_atoms": 0.278, "formation_energy_eV_per_atom": -2.443, "structure_is_from": "the Materials Project"}, {"formula": "DySCl", "space_group": "P2_1/c", "share_of_atoms": 0.167, "formation_energy_eV_per_atom": -2.569, "structure_is_from": "the Materials Project"}], "energy_above_that_mixture_meV_per_atom": 32}, "structure": {"cell": {"a": 4.03, "b": 5.351, "c": 7.418}, "sites": [["Gd", "1a", 0, 0, 0], ["Dy", "1d", 0.5, 0.5, 0.3193], ["S", "1b", 0, 0.5, 0.0686], ["S", "1c", 0.5, 0, 0.2565], ["Cl", "1b", 0, 0.5, 0.5542], ["Cl", "1c", 0.5, 0, 0.7598]], "relaxed_in": "r²SCAN+rVV10", "before_relaxation": {"source": "a calculated one from the Open Quantum Materials Database", "space_group": "Pmm2", "cell": {"a": 4.021, "b": 5.368, "c": 8.772}, "sites": [["Gd", "1a", 0, 0, 0], ["Dy", "1d", 0.5, 0.5, 0.2701], ["S", "1b", 0, 0.5, 0.0567], ["S", "1c", 0.5, 0, 0.2178], ["Cl", "1b", 0, 0.5, 0.4706], ["Cl", "1c", 0.5, 0, 0.7958]]}}, "notes_on_the_results": {"notes": ["DFT reaches this structure both by itself and after a learned potential has taken the relaxation's first steps. No distortion of lower symmetry was looked for, except any that an order of spins or orbitals brings, so the crystal may be unstable against one.", "The crystal's relaxation moved far from the starting structure.", "Through its 4 S and 2 Cl, Gd shares edges with 2 Gd and 4 Dy, and corners with 2 Gd (Gd–S–Gd 158°). Through its 4 S and 2 Cl, Dy shares edges with 4 Gd and 2 Dy, and corners with 2 Dy (Dy–S–Dy 160°).", "The strongest bonds, judged by their lengths, form layers, and the shortest contact between those is Cl–Cl at 3.68 Å.", "The formation energy is relative to ferromagnetic hcp Gd, hcp Dy (taken without spin, though weak 5d moments would lower that metal by about 20 meV per atom in r²SCAN with 4f frozen), orthorhombic S₈ and Cl₂ molecules."]}, "run_times": {"relaxation_and_ground_state": ["The learned potential PET-OMat, first guess at the structure, which DFT may not use (6 atoms): 6 s on 4 vCPUs (Intel Xeon).", "Our DFT code, r²SCAN+rVV10 single point, 18 runs (spin-polarised): from 11 s (6 atoms, 36 k-points, light settings) to 28 s (6 atoms, 216 k-points, light settings) on 4 vCPUs (Intel Xeon), summing to 5.7 min.", "Our DFT code, r²SCAN+rVV10 single point, 3 runs (12 atoms, spin-polarised, light settings): from 15 s (108 k-points) to 26 s (80 k-points) on 16 vCPUs (Intel Xeon), summing to 61 s.", "Our DFT code, r²SCAN+rVV10 relaxation, 4 runs (6 atoms, spin-polarised): from 16 s (36 k-points, 2 steps) to 58 s (48 k-points, 8 steps) on 4 vCPUs (Intel Xeon), summing to 2.4 min.", "Our DFT code, r²SCAN+rVV10 relaxation, 3 runs (spin-polarised, 2 steps): from 10 s (6 atoms, 240 k-points) to 24 s (12 atoms, 128 k-points) on 16 vCPUs (Intel Xeon), summing to 48 s.", "Our DFT code, r²SCAN+rVV10 single point with band energies, 2 runs (12 atoms, 128 k-points, spin-polarised): 30 s (bands at 22 k-points) and 34 s (bands at 65 k-points) on 16 vCPUs (Intel Xeon).", "Together these used 79 vCPU-minutes."]}}